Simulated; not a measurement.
{"formula": "C10H20MgO12", "space_group": "P-1", "property": "refractive index and optical absorption", "method": {"name": "r²SCAN+rVV10 by independent particles, moved to HSE06's gap, without excitons, local fields, phonons or spin–orbit coupling", "program": "dft", "known_error": "In our tests on three crystals of molecules or rare-gas atoms the refractive index was 6 to 9% too high, partly because their relaxed cells are denser than the measured ones."}, "notes": ["Local fields, which are strong in a molecule or a molecular ion, would lower the index most along its bonds, and can halve the birefringence, though they hardly changed a carbonate's.", "The onsets rest on HSE06's gap, which is too narrow in such crystals, and leave out excitons, which lower a real edge and so take back much of that error, or reverse it. In our two tests, that gap lay 0.3 and 0.4 eV above the measured edge of absorption.", "Coordinates of k are in the reciprocal axes of the conventional cell.", "The remaining notes are on the crystal's structure and ground state.", "In a crystal of molecules, the gap in r²SCAN+rVV10 was typically 35 to 45% narrower than by G₀W₀ in our tests."], "structure": {"cell": {"a": 5.301, "b": 6.391, "c": 11.321, "alpha": 101.9, "beta": 93.22, "gamma": 107.42}, "sites": [["Mg", "1a", 0, 0, 0], ["H", "2i", 0.0195, 0.1344, 0.7991], ["H", "2i", 0.1236, 0.7191, 0.7137], ["H", "2i", 0.1795, 0.1878, 0.4245], ["H", "2i", 0.2188, 0.6983, 0.0427], ["H", "2i", 0.3194, 0.2544, 0.8608], ["H", "2i", 0.2921, 0.0717, 0.5935], ["H", "2i", 0.3551, 0.777, 0.9331], ["H", "2i", 0.34, 0.1439, 0.2], ["H", "2i", 0.3388, 0.3675, 0.1595], ["H", "2i", 0.4383, 0.7371, 0.4543], ["C", "2i", 0.0694, 0.6238, 0.6198], ["C", "2i", 0.1014, 0.3238, 0.4587], ["C", "2i", 0.1716, 0.4486, 0.5789], ["C", "2i", 0.3663, 0.7736, 0.2735], ["C", "2i", 0.4488, 0.2358, 0.6225], ["O", "2i", 0.1576, 0.133, 0.8616], ["O", "2i", 0.1929, 0.7611, 0.9722], ["O", "2i", 0.2633, 0.9286, 0.2941], ["O", "2i", 0.3285, 0.2075, 0.1292], ["O", "2i", 0.3398, 0.4114, 0.6622], ["O", "2i", 0.3305, 0.6321, 0.1729]], "relaxed_in": "r²SCAN+rVV10", "starting_structure": "a measured one from the Crystallography Open Database"}, "values": {"refractive_index_at_long_wavelengths": 1.64, "electronic_permittivity": 2.68, "refractive_index_at_589_nm": 1.66, "refractive_index_at_589_nm_by_polarisation": {"at 50° from a": 1.51, "at 30° from c": 1.72, "at 33° from b": 1.76}, "birefringence_at_long_wavelengths": 0.226, "birefringence_at_589_nm": 0.25, "abbe_number": 32, "onset_of_direct_absorption_at_1_per_μm_eV": 4.25, "onset_above_band_gap_eV": 0.0, "onset_of_direct_absorption_at_10_per_μm_eV": 4.59, "direct_absorption_at_589_nm_per_μm": 0, "efficiency_of_an_ideal_solar_cell_0.5_μm_thick_by_direct_absorption_percent": 0.0}, "ground_state": {"method": "r²SCAN+rVV10", "program": "dft", "energy_above_hull_meV_per_atom": 123, "magnetic_order": "none"}, "notes_on_the_results": {"notes": ["Every transition is moved up by 0.87 eV, which makes the least direct gap 4.25 eV, as in HSE06. That is also its band gap.", "The transition across r²SCAN+rVV10's least direct gap, at the zone-boundary point k = (0.5, −0.5, 0.5), is weak: its Kane energy 2|p|²/m is 0.62 eV, as a mean over polarisations. The first transition at that point whose mean Kane energy is 1 eV or more lies 1.35 eV higher.", "Some polarisation reaches 1 per μm at 4.25 eV, and at 5.30 eV all of them do, a spread of 1.05 eV. The first polarisation lies at 43° from b and the last at 43° from c, 40° apart.", "Up to 11 eV, the mean ε₂, smoothed by 0.1 eV, has 5 peaks, of which the lowest in energy and the most prominent are 0.80 at 4.7 eV, 2.3 at 5.8 eV, 1.5 at 7.1 eV and 1.7 at 7.7 eV.", "The remaining notes are on the crystal's structure and ground state.", "Its volume ends 7% smaller than in the measured structure from which it began. The calculation leaves out thermal and zero-point expansion."]}, "run_times": {"this_property": ["HSE06 single point with band energies (43 atoms, 18 k-points, bands at 6 k-points): 20 s on 16 vCPUs (AMD EPYC).", "r²SCAN+rVV10 single point with independent-particle optics (43 atoms, 60 k-points, 30-point k-mesh for the optics, 165 bands, k·p interpolation between the k-points): 28 s on 16 vCPUs (AMD EPYC).", "r²SCAN+rVV10 single point with independent-particle optics (43 atoms, 60 k-points, 1 k-point for the optics, 58 empty bands): 24 s on 16 vCPUs (AMD EPYC).", "Together these used 19 vCPU-minutes."]}}